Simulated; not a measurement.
{"formula": "BaAlH5", "space_group": "Pna2_1", "property": "piezoelectric response", "method": {"name": "r²SCAN, from the Berry phases and stresses of strained cells, the Born charges and the vibrations at Γ, at 0 K", "program": "dft", "known_error": "In our tests of r²SCAN on three crystals like wurtzite, d₃₃ was 2 to 20% from the measured one, and a soft crystal's coefficients, or those whose electrons' and atoms' parts largely cancel, can be much further off."}, "notes": ["The H nuclei's zero-point motion is left out, and can change the response greatly where a hydrogen bond is short or a group of atoms turns easily.", "The coefficients are the independent ones of one domain, in Voigt's notation, with x along a and y in the plane of a and b. e is for a held strain, and d for a free crystal. Both change sign in the inverted crystal.", "The remaining notes are on the crystal's structure and ground state.", "The gap in r²SCAN is typically 20 to 30% too narrow, by our tests."], "caution": "Some of these results are doubtful; see the notes after them.", "values": {"largest_longitudinal_e_C_per_m2": 0.87, "largest_longitudinal_d_pC_per_N": 17.4, "largest_shear_d_pC_per_N": 19.9, "size_of_hydrostatic_d_pC_per_N": 3.9, "largest_longitudinal_g_mV_m_per_N": 125, "largest_thickness_coupling_k2_percent": 8.2, "largest_shear_thickness_coupling_k2_percent": 6.6, "largest_clamped_film_e31f_C_per_m2": 0.65, "largest_harvesting_figure_GPa": 3.2, "e_C_per_m2": {"e15": -0.35, "e24": -0.04, "e31": 0.0, "e32": 0.36, "e33": -0.87}, "d_pC_per_N": {"d15": -9.8, "d24": -1.6, "d31": 4.8, "d32": 8.8, "d33": -17.4}, "elastic_constants_GPa": {"C11": 60.3, "C12": 25.2, "C13": 29.0, "C22": 72.9, "C23": 23.2, "C33": 69.6, "C44": 23.7, "C55": 35.7, "C66": 29.0}}, "structure": {"cell": {"a": 9.171, "b": 7.039, "c": 5.084}, "sites": [["Ba", "4a", 0.1864, 0.1549, 0], ["Al", "4a", 0.0409, 0.6535, 0.0264], ["H", "4a", 0.0078, 0.5524, 0.3473], ["H", "4a", 0.0781, 0.7865, 0.7534], ["H", "4a", 0.0843, 0.8421, 0.2308], ["H", "4a", 0.1406, 0.3038, 0.5219], ["H", "4a", 0.2062, 0.5436, 0.0408]], "relaxed_in": "r²SCAN", "starting_structure": "a calculated one from the Materials Project"}, "ground_state": {"method": "r²SCAN", "program": "dft", "energy_above_hull_meV_per_atom": 0, "magnetic_order": "none"}, "notes_on_the_results": {"notes": ["The longitudinal e is largest in size along c, at −0.87 C/m². Of that, −0.08 comes from the electrons with the atoms held, and −0.79 from the atoms' shifts, to which the vibration at 175 cm⁻¹ (70% Al, 18% Ba and 12% H, by kinetic energy) gives −0.45.", "A plate's most nearly longitudinal thickness vibration has a coupling k² of up to 8.2%, with the plate's normal along c. Along it, the static permittivity with the cell held is 13.7, and the stiffness against stretching is 70 GPa. A shear thickness vibration's k² is up to 6.6%, with the normal along (x, y, z) = (0.00, 0.60, 0.80). Its motion is along (x, y, z) = (0.00, 0.81, −0.59), with an e of 0.46 C/m² in size and a stiffness at zero field of 24.0 GPa. The static permittivity along that normal is 14.0.", "In a film that its substrate holds in the plane, the transverse coefficient e₃₁,f, which is the charge on its faces for a stretch in the plane, is up to 0.65 C/m² in size, with the film's normal along c. With that normal, e₃₁,f is +0.65 C/m² for a stretch along (x, y, z) = (0.00, 1.00, 0.00), against +0.37 for one across that. Of the +0.65, +0.10 comes from the electrons with the atoms held, and +0.55 from the atoms' shifts, to which the vibration at 693 cm⁻¹ (89% H and 11% Al, by kinetic energy) gives +0.38. The harvesting figure e₃₁,f²/ε is up to 3.2 GPa, with the normal along c, where the film's relative permittivity is 14.9.", "In size, the largest longitudinal d is 17.4 pC/N, along c. The largest voltage coefficient g of a plate with electrodes on its faces, which is d over the free crystal's permittivity, both along its normal, is 125 mV m/N, along c. The largest shear coefficient of any cut is 19.9 pC/N in size, with the field along (x, y, z) = (0.00, 0.59, 0.81), and the shear in a plane that contains the field. The hydrostatic coefficient, which is the polarisation that an equal pressure on all sides gives, is 3.9 pC/N in size. For a field along the polar axis, in whichever sense gives the larger result, the least of the three principal strain coefficients is −8.8 pC/N.", "Without the outer atoms of its molecular groups or complex anions, the crystal is within 0.2 Å of having an inversion centre. So the effect rests on the orientation that those have here."]}, "run_times": {"this_property": ["r²SCAN DFPT Γ-point phonons, permittivity and Born charges with their ground state (28 atoms, 36 k-points, further k-points of its own for the field's response): 68 s on 16 vCPUs (Intel Xeon).", "r²SCAN single point with Berry-phase polarisation (28 atoms, 60 k-points): 23 s on 4 vCPUs (Intel Xeon).", "r²SCAN single point with Berry-phase polarisation, 6 runs (28 atoms, 60 k-points): 5 to 18 s each on 16 vCPUs, summing to 58 s.", "Together these used 35 vCPU-minutes."]}}